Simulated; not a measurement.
{"formula": "Ti2GeSi3", "space_group": "Pmmn", "property": "phonon-limited electrical resistivity", "method": {"name": "Harmonic phonons and their coupling to the electrons by linear response in r²SCAN, without spin–orbit coupling, and then the Boltzmann equation, whose result our own script scales to the converged plasma energy", "program": "dft", "known_error": "In our tests it gave 0.35 to 1.6 times the measured resistivities of 37 compounds, and typically 0.85 times."}, "notes": ["The resistivity is the ordered model's. Scattering by disorder is left out, and can far outweigh the phonons', so the disordered alloy's may be many times higher.", "The mesh of phonons stands for a supercell 13 Å wide. The electrons' smearing of 0.4 eV, with which the phonons were calculated, can hide a weak charge-density wave.", "The resistivity that is given without an axis is the inverse of the conductivity's mean over directions, the mean free path is a mean too, and the plasma energy a root mean square.", "In our tests on 20 superconductors, λ in r²SCAN was typically 1.5 times the value inferred from experiment."], "structure": {"origin_choice": 2, "cell": {"a": 3.553, "b": 3.582, "c": 13.816}, "sites": [["Ti", "2a", 0.25, 0.25, 0.1443], ["Ti", "2b", 0.25, 0.75, 0.3567], ["Ge", "2a", 0.25, 0.25, 0.8074], ["Si", "2a", 0.25, 0.25, 0.4999], ["Si", "2b", 0.25, 0.75, 0], ["Si", "2b", 0.25, 0.75, 0.6856]], "relaxed_in": "r²SCAN", "starting_structure": "an ordered model of a disordered alloy, made by putting other elements into a structure from the Materials Project or the Crystallography Open Database and relaxing it with the learned potential PET-OMat"}, "values": {"resistivity_300K_microohm_cm": 19, "resistivity_by_axis_300K_microohm_cm": {"a": 16, "b": 14, "c": 47}, "resistivity_rise_300K_percent_per_K": 0.43, "resistivity_77K_microohm_cm": 1.4, "resistivity_of_8nm_wire_along_best_of_three_axes_300K_microohm_cm": 33, "current_weighted_mean_free_path_300K_nm": 14, "drude_lifetime_300K_fs": 28, "electronic_thermal_conductivity_by_wiedemann_franz_300K_W_per_m_K": 38, "plasma_energy_eV": 3.0, "plasma_energy_by_axis_eV": {"a": 3.2, "b": 3.5, "c": 2.0}, "root_mean_square_fermi_speed_1e6_m_per_s": 0.47, "states_of_both_spins_at_fermi_level_per_eV_per_atom": 0.22, "electron_phonon_coupling_lambda": 0.17, "transport_electron_phonon_coupling": 0.17, "phonon_energy_below_which_half_of_the_transport_coupling_lies_meV": 35, "phonon_energy_below_which_half_of_the_resistivity_at_77K_lies_meV": 21}, "ground_state": {"method": "r²SCAN", "program": "dft", "energy_above_hull_meV_per_atom": 38, "magnetic_order": "none"}, "notes_on_the_results": {"notes": ["In μΩ cm, the resistivity is 1207 times the transport coupling, λ_tr, over the square of the plasma energy in eV, times 0.87 for how fully 300 K excites the phonons, and times 0.98 for the rest: the current favours the states that scatter least, and the bands change within kT of the Fermi level. The rise with temperature and the value at 77 K are by Ziman's formula, which at 77 K lay 10 to 80% above the full Boltzmann equation in our tests.", "The wire is a square one along b, the best of three directions at right angles, whose walls scatter every electron diffusely. Wires in other directions may differ: in our two tests on cubic metals, they gave up to 7% more in NiAl, and about twice as much in ReO₃.", "The mean free path isn't scaled to the converged plasma energy, and its convergence with the mesh for the Fermi surface wasn't checked. With an eighth of the points on the mesh for the Fermi surface, the resistivity comes out 7% lower, and changes by up to 9% along single directions, and the wire's differs by 1%. That is usually mostly the coarser mesh's own error, and no error bar. The full mesh's density of states is within 3% of the converged one. The phonons' own mesh wasn't refined. The phonons were calculated directly at only some of the wavevectors that would double the primitive cell, so an instability there could be missed. They are only interpolated at q = (0, 0, 0.5), q = (0, 0.5, 0), q = (0, 0.5, 0.5), q = (0.5, 0, 0.5), q = (0.5, 0.5, 0) and q = (0.5, 0.5, 0.5) in the reciprocal axes of the cell that is given."]}, "run_times": {"this_property": ["r²SCAN single point, 2 runs (12 atoms): 8 s (50 k-points) and 19 s (504 k-points) on 4 vCPUs (AMD EPYC).", "r²SCAN relaxation (12 atoms, 224 k-points, 5 steps): 10 s on 16 vCPUs (AMD EPYC).", "r²SCAN DFPT electron–phonon coupling with its ground state, Boltzmann resistivity and Eliashberg equations (12 atoms, 324 k-points, 12-point q-mesh, 6,144-point fine k- and q-mesh): 3.0 h on 60 vCPUs (Intel Xeon).", "Together these used 180 vCPU-hours."]}}